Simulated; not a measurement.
{"material": "amorphous SiO₂/largely crystalline HfO₂ with an oxide layer of 75% Lu and 25% Ba", "family": "dipole layers between amorphous silica and largely crystalline hafnia", "design": {"dopant": "Lu", "codopant": "Ba", "share": 25}, "added_cations_1e14_per_cm2": {"Ba": 1.81, "Lu": 5.44}, "method": "Learned potentials made this structure. NEP89 quenched the two films, and PET-MAD relaxed them, and then, with every mass set to 25 u, melted the middle of the stack at 5000 K, held it at 3200 K for 4.5 ps, cooled it to 1400 K in 9 ps and then to 100 K, and relaxed it. r²SCAN at 500 eV (PAW, Γ point, dipole correction) then relaxed it for up to 12 steps, towards 0.12 eV/Å. Atoms tagged 0 stayed where the potentials put them, and those tagged 2 moved as one body. The undoped stacks' and crystalline oxides' values were calculated beforehand in the DFT code, with the same PAW files. A threshold shift is the vacuum step of a blank, which is the same stack with a layer of HfO₂, less this stack's.", "check_against_measurements": "This method missed its check: for six elements, differences between mean shifts were 0.32 V off, where 0.25 was allowed and predicting no change gives 0.44. That supports a large change's direction, and not its size. The other quantities are unchecked. No measured shift was compared for Ba. No measured shift was compared for Lu.", "limits": "There is no silicon channel, gate metal or fixed charge, and the layer was put at the interface by hand. The potentials have no explicit long-range electrostatics. PET-MAD's energies favour large dipoles more than r²SCAN's do, so it probably exaggerates differences between layers. The slab's free faces can set its gap. The melt's height is fixed by an assumed volume for each oxide, which the added thickness mostly repeats.", "note": "This is one small glass. Its step scatters from glass to glass by 0.6 to 1.2 V, depending on the layer, so only the mean of many is a prediction. A state's shares are as the DFT code divides it among the atoms, and another division would give other shares.", "zero_of_the_shifts": "The blank only adds HfO₂ to HfO₂, which should shift nothing, yet its vacuum step lies 0.26 ± 0.05 V from that of the stack with no layer, for an unknown cause. So the zero of these shifts is unsure by about that much, and those from the blank were mostly more negative than the measured ones.", "threshold_shift_of_all_cells_V": {"mean": -0.548, "standard_error": 0.073, "cells": 128, "mean_from_the_stack_with_no_layer": -0.284}, "r2SCAN": {"vacuum_step_hafnia_less_silica_eV": 0.291, "slab_gap_eV": 3.248, "highest_filled_state_shares": {"O": 0.94, "Si": 0.0, "Hf": 0.04, "Lu": 0.02, "Ba": 0.0}, "lowest_empty_state_shares": {"O": 0.6, "Si": 0.37, "Hf": 0.0, "Lu": 0.02, "Ba": 0.0}, "threshold_shift_V": -1.436, "largest_force_left_eV_per_angstrom": 0.061, "dopants": {"Ba": {"effective_coordination_number": 5.08, "oxygen_bond_angstrom": 2.712, "share_of_its_oxygens_on_Si": 0.73, "share_of_its_oxygens_on_Hf": 0.45}, "Lu": {"effective_coordination_number": 5.18, "oxygen_bond_angstrom": 2.196, "share_of_its_oxygens_on_Si": 0.54, "share_of_its_oxygens_on_Hf": 0.54}}, "Si_O_Si_bridges": 41, "oxygens_on_one_Si": 14, "O_O_bonds": 0}, "structure_from_the_learned_potentials": {"cell_angstrom": [10.5, 10.5, 29.0], "elements": "O O O O O O O O O Si O O Si Si O Si Si Si O O O O O O O Si O O O O O Si O O O O O O O O O O Si Si Si O Si O O O Si O O O Si Si O O Si Si Si O Si O Si Si O O Si O Si Si O Hf O O Hf Hf Hf O O Hf Hf O O O O Hf O O O O Hf Hf Hf Hf Hf O O O O Hf Hf O O O Hf O Hf O O O Hf Hf O O Hf O O Hf O Hf O O O Hf Hf O O O O O O Hf O O O O O O O O O O O Lu Lu Ba O O Lu O O Lu O O Ba O O Lu Lu O O", "tags": "0110111011010100010100100010011100100001110011011111110100010000010011112111221212211112112211111122211222221222112122222212122111112212221211111111111111111111111", "positions_angstrom": [[2.528, 2.356, 7.712], [0.114, 7.55, 10.086], [9.283, 0.505, 10.514], [9.384, 2.866, 5.439], [2.721, 9.431, 14.889], [1.85, 7.08, 15.677], [5.332, 1.452, 18.471], [5.701, 1.542, 8.098], [4.374, 1.958, 10.337], [1.547, 8.18, 9.708], [9.777, 0.232, 5.709], [2.777, 7.946, 10.717], [1.121, 2.605, 8.486], [1.801, 4.501, 13.28], [4.651, 5.591, 5.17], [5.046, 5.304, 8.324], [5.757, 1.38, 6.485], [10.329, 0.158, 9.325], [10.267, 6.33, 7.525], [7.351, 0.099, 12.348], [6.161, 8.542, 7.827], [0.676, 4.146, 8.33], [8.384, 4.136, 15.132], [8.3, 8.687, 6.158], [2.06, 7.514, 8.31], [2.782, 2.344, 6.094], [3.72, 1.394, 14.999], [6.246, 7.569, 5.384], [6.214, 5.723, 7.292], [7.861, 7.596, 9.806], [1.177, 9.776, 9.594], [4.306, 7.29, 10.748], [2.756, 3.814, 5.406], [6.211, 10.37, 6.01], [7.019, 2.038, 10.392], [10.495, 1.789, 7.645], [9.468, 9.701, 8.164], [2.093, 6.323, 6.0], [4.251, 1.66, 5.872], [7.099, 10.109, 9.675], [0.9, 1.685, 9.801], [5.404, 8.438, 10.413], [6.706, 8.83, 6.33], [8.045, 3.649, 6.026], [6.472, 10.134, 13.749], [2.458, 0.453, 12.806], [3.29, 5.213, 5.988], [0.666, 8.322, 13.093], [2.278, 3.586, 12.077], [4.569, 6.29, 9.496], [3.431, 0.149, 14.046], [5.646, 3.98, 9.091], [6.78, 0.669, 14.942], [4.465, 6.756, 12.234], [1.117, 7.121, 7.039], [7.636, 0.595, 10.814], [1.428, 1.684, 5.445], [7.371, 4.934, 5.198], [9.78, 4.975, 8.291], [9.917, 3.599, 15.105], [6.162, 5.963, 5.687], [6.855, 2.518, 6.049], [9.676, 9.382, 6.593], [8.59, 4.231, 7.466], [10.389, 1.69, 6.013], [6.633, 8.617, 9.39], [3.717, 4.89, 7.518], [0.492, 8.458, 6.348], [10.415, 6.914, 13.109], [9.219, 5.36, 9.749], [5.646, 2.396, 9.494], [9.189, 6.859, 10.376], [3.471, 9.199, 23.83], [3.066, 8.317, 16.626], [4.27, 6.887, 17.59], [9.147, 6.744, 11.994], [1.722, 2.798, 23.4], [1.723, 8.047, 23.398], [2.003, 7.509, 19.781], [6.974, 6.758, 23.767], [3.301, 5.714, 20.114], [3.471, 5.383, 22.3], [5.222, 8.046, 23.399], [0.014, 0.414, 20.187], [9.66, 6.572, 14.479], [6.349, 8.185, 18.709], [7.032, 2.918, 20.335], [10.476, 0.134, 22.299], [9.044, 0.59, 18.01], [2.876, 4.078, 17.366], [10.47, 3.949, 23.824], [5.221, 9.514, 22.01], [10.21, 2.244, 17.424], [8.959, 6.523, 19.691], [5.201, 3.008, 19.682], [1.848, 1.381, 19.711], [5.156, 9.878, 19.198], [3.947, 8.237, 19.848], [10.473, 6.76, 23.766], [3.474, 1.509, 23.772], [1.723, 4.263, 22.008], [5.249, 6.603, 19.463], [7.365, 4.446, 16.94], [8.724, 9.518, 22.006], [1.724, 1.536, 21.818], [8.726, 6.788, 21.812], [8.722, 2.796, 23.393], [10.473, 9.201, 23.824], [8.272, 1.554, 19.739], [6.969, 3.947, 23.82], [5.219, 1.535, 21.812], [6.973, 1.508, 23.763], [10.462, 9.638, 18.33], [1.967, 4.486, 18.972], [5.222, 6.786, 21.815], [4.744, 9.689, 17.17], [5.22, 2.797, 23.394], [8.722, 4.266, 22.005], [8.728, 1.538, 21.81], [10.472, 5.382, 22.298], [1.725, 6.785, 21.815], [6.972, 0.131, 22.298], [1.438, 6.337, 18.288], [3.472, 3.95, 23.826], [10.46, 5.401, 20.223], [6.971, 5.383, 22.298], [3.472, 0.132, 22.304], [8.683, 5.949, 17.797], [1.168, 0.825, 17.811], [1.935, 8.918, 18.264], [10.305, 8.11, 19.673], [3.467, 0.243, 20.144], [1.725, 9.511, 22.006], [8.724, 8.05, 23.395], [6.956, 0.1, 20.124], [3.472, 6.758, 23.77], [10.473, 1.508, 23.77], [5.22, 4.264, 22.004], [9.917, 8.623, 16.744], [6.973, 9.199, 23.823], [3.142, 2.981, 19.905], [5.552, 4.636, 18.565], [7.063, 5.919, 20.216], [8.393, 2.979, 18.065], [0.603, 2.976, 19.131], [2.597, 1.771, 11.288], [4.197, 5.15, 16.17], [6.931, 6.174, 13.518], [4.438, 7.456, 15.172], [6.51, 6.04, 16.065], [10.458, 6.509, 16.509], [5.744, 3.522, 16.154], [0.4, 3.873, 13.872], [5.328, 1.47, 16.254], [9.958, 1.985, 15.411], [7.041, 8.699, 14.308], [9.843, 9.988, 14.529], [2.975, 5.03, 14.267], [1.2, 5.948, 12.691], [2.832, 7.365, 13.688], [6.126, 8.056, 16.406], [0.063, 4.166, 16.516], [4.873, 10.066, 13.408]]}, "structure_after_r2SCAN": {"cell_angstrom": [10.5, 10.5, 29.0], "elements": "O O O O O O O O O Si O O Si Si O Si Si Si O O O O O O O Si O O O O O Si O O O O O O O O O O Si Si Si O Si O O O Si O O O Si Si O O Si Si Si O Si O Si Si O O Si O Si Si O Hf O O Hf Hf Hf O O Hf Hf O O O O Hf O O O O Hf Hf Hf Hf Hf O O O O Hf Hf O O O Hf O Hf O O O Hf Hf O O Hf O O Hf O Hf O O O Hf Hf O O O O O O Hf O O O O O O O O O O O Lu Lu Ba O O Lu O O Lu O O Ba O O Lu Lu O O", "tags": "0110111011010100010100100010011100100001110011011111110100010000010011112111221212211112112211111122211222221222112122222212122111112212221211111111111111111111111", "positions_angstrom": [[2.528, 2.356, 7.712], [0.105, 7.574, 10.041], [9.292, 0.51, 10.489], [9.384, 2.866, 5.439], [2.722, 9.49, 14.779], [1.809, 7.178, 15.536], [5.318, 1.545, 18.326], [5.701, 1.542, 8.098], [4.435, 1.976, 10.349], [1.547, 8.196, 9.701], [9.777, 0.232, 5.709], [2.79, 7.981, 10.696], [1.121, 2.605, 8.486], [1.714, 4.602, 13.126], [4.651, 5.591, 5.17], [5.046, 5.304, 8.324], [5.757, 1.38, 6.485], [10.34, 0.16, 9.315], [10.267, 6.33, 7.525], [7.342, 0.125, 12.279], [6.161, 8.542, 7.827], [0.676, 4.146, 8.33], [8.294, 4.19, 14.964], [8.3, 8.687, 6.158], [2.06, 7.514, 8.31], [2.782, 2.344, 6.094], [3.712, 1.468, 14.83], [6.246, 7.569, 5.384], [6.214, 5.723, 7.292], [7.87, 7.618, 9.709], [1.196, 9.788, 9.538], [4.314, 7.312, 10.721], [2.756, 3.814, 5.406], [6.211, 10.37, 6.01], [7.078, 2.083, 10.337], [10.495, 1.789, 7.645], [9.468, 9.701, 8.164], [2.093, 6.323, 6.0], [4.251, 1.66, 5.872], [7.097, 10.146, 9.624], [0.903, 1.69, 9.792], [5.418, 8.46, 10.404], [6.706, 8.83, 6.33], [8.045, 3.649, 6.026], [6.437, 10.145, 13.646], [2.431, 0.47, 12.69], [3.29, 5.213, 5.988], [0.574, 8.439, 12.973], [2.214, 3.712, 11.905], [4.572, 6.324, 9.455], [3.416, 0.192, 13.928], [5.661, 3.994, 9.084], [6.752, 0.673, 14.842], [4.46, 6.735, 12.18], [1.117, 7.121, 7.039], [7.65, 0.622, 10.766], [1.428, 1.684, 5.445], [7.371, 4.934, 5.198], [9.78, 4.975, 8.291], [9.836, 3.684, 14.919], [6.162, 5.963, 5.687], [6.855, 2.518, 6.049], [9.676, 9.382, 6.593], [8.59, 4.231, 7.466], [10.389, 1.69, 6.013], [6.638, 8.647, 9.379], [3.717, 4.89, 7.518], [0.492, 8.458, 6.348], [10.36, 7.02, 13.02], [9.219, 5.374, 9.738], [5.683, 2.412, 9.484], [9.176, 6.892, 10.33], [3.438, 9.304, 23.646], [3.039, 8.377, 16.518], [4.254, 6.955, 17.439], [9.078, 6.821, 11.933], [1.689, 2.904, 23.216], [1.689, 8.153, 23.214], [1.969, 7.616, 19.632], [6.94, 6.864, 23.582], [3.275, 5.818, 19.949], [3.438, 5.489, 22.115], [5.189, 8.152, 23.214], [-0.028, 0.521, 20.001], [9.628, 6.634, 14.383], [6.322, 8.273, 18.554], [7.024, 3.0, 20.164], [10.442, 0.239, 22.115], [9.026, 0.679, 17.813], [2.805, 4.181, 17.198], [10.436, 4.054, 23.639], [5.187, 9.619, 21.826], [10.191, 2.332, 17.23], [8.92, 6.63, 19.519], [5.18, 3.077, 19.567], [1.819, 1.49, 19.529], [5.127, 9.966, 19.047], [3.918, 8.334, 19.677], [10.44, 6.865, 23.582], [3.44, 1.614, 23.588], [1.689, 4.368, 21.824], [5.219, 6.686, 19.3], [7.299, 4.511, 16.831], [8.691, 9.623, 21.822], [1.691, 1.642, 21.634], [8.692, 6.894, 21.628], [8.689, 2.902, 23.209], [10.44, 9.306, 23.64], [8.263, 1.641, 19.554], [6.936, 4.052, 23.635], [5.185, 1.64, 21.628], [6.94, 1.613, 23.579], [10.442, 9.726, 18.177], [1.934, 4.587, 18.823], [5.189, 6.891, 21.63], [4.702, 9.773, 17.018], [5.187, 2.903, 23.209], [8.688, 4.371, 21.821], [8.694, 1.643, 21.626], [10.438, 5.488, 22.114], [1.691, 6.89, 21.631], [6.939, 0.236, 22.113], [1.436, 6.454, 18.128], [3.439, 4.055, 23.642], [10.422, 5.504, 20.031], [6.938, 5.488, 22.114], [3.439, 0.237, 22.12], [8.643, 6.021, 17.642], [1.14, 0.922, 17.626], [1.905, 9.037, 18.12], [10.279, 8.212, 19.527], [3.432, 0.348, 19.962], [1.692, 9.617, 21.822], [8.69, 8.155, 23.21], [6.937, 0.188, 19.946], [3.438, 6.863, 23.586], [10.439, 1.613, 23.586], [5.186, 4.369, 21.82], [9.862, 8.683, 16.625], [6.939, 9.304, 23.639], [3.11, 3.084, 19.735], [5.535, 4.694, 18.405], [7.031, 6.004, 20.041], [8.373, 3.061, 17.888], [0.576, 3.076, 18.934], [2.613, 1.847, 11.249], [4.158, 5.214, 16.012], [6.888, 6.106, 13.449], [4.405, 7.502, 15.031], [6.476, 6.111, 15.954], [10.44, 6.575, 16.39], [5.692, 3.591, 15.978], [0.302, 3.957, 13.662], [5.301, 1.533, 16.122], [9.906, 2.07, 15.222], [7.005, 8.713, 14.183], [9.713, 10.061, 14.456], [2.881, 5.09, 14.132], [1.135, 6.061, 12.553], [2.798, 7.444, 13.588], [6.096, 8.128, 16.264], [0.007, 4.263, 16.306], [4.849, 10.104, 13.271]]}, "run_times": ["melt and quench of 2 cells with the learned potential PET-MAD, 64 runs (163 atoms): 1,997 to 6,034 s each on 4 vCPUs (AMD EPYC, Intel Xeon).", "r²SCAN relaxation, 128 runs (163 atoms): 150 to 2,032 s each on 16 vCPUs (AMD EPYC, Intel Xeon).", "HSE06 single point, 4 runs (163 atoms): 460 to 1,134 s each on 16 vCPUs (AMD EPYC, Intel Xeon)."]}